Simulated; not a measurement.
{"formula": "Li2SrPbCl6", "space_group": "R3", "property": "spin–orbit splittings at the band edges", "method": {"name": "r²SCAN with spin–orbit coupling", "program": "dft", "known_error": "In our tests on 11 semiconductors with no atom heavier than tellurium, r²SCAN's split-off energies were typically 5% under the measured ones (in Carrier and Wei, arXiv:cond-mat/0403409), while its gaps are usually too narrow, and its spin splittings have had only one test against measurement (Sakano et al., arXiv:1205.3005)."}, "notes": ["The bands, and so the gap, were made self-consistent with spin–orbit coupling, with no atom moved.", "Coordinates of k are in the reciprocal axes of the conventional cell.", "The remaining notes are on the crystal's structure and ground state.", "Without spin–orbit coupling, the gap in r²SCAN+rVV10 of a halide of Tl or Pb is typically about 10% too narrow.", "With spin–orbit coupling a gap in r²SCAN+rVV10 is usually too narrow, so it needn't be nearer the real one than the gap without."], "structure": {"cell": {"a": 6.879, "c": 17.308}, "sites": [["Li", "3a", 0, 0, 0], ["Li", "3a", 0, 0, 0.4965], ["Sr", "3a", 0, 0, 0.2136], ["Pb", "3a", 0, 0, 0.7105], ["Cl", "9b", 0.0059, 0.5966, 0.7574], ["Cl", "9b", 0.0086, 0.4081, 0.2587]], "relaxed_in": "r²SCAN+rVV10", "starting_structure": "a calculated one from the Alexandria database"}, "values": {"r²SCAN_gap_without_the_coupling_eV": 4.27, "r²SCAN_gap_with_the_coupling_eV": 3.75, "valence_top_at": "near k = (0.26, −0.14, 0.2)", "conduction_bottom_at": "near k = (0.1, −0.07, 1.5)", "valence_spin_splitting_meV": 26, "conduction_spin_splitting_meV": 65, "conduction_spin_splitting_coefficient_α_eV_Å": 0.37}, "ground_state": {"method": "r²SCAN+rVV10", "program": "dft", "energy_above_hull_meV_per_atom": 47, "magnetic_order": "none"}, "notes_on_the_results": {"notes": ["Without the coupling, the conduction edge at the zone-boundary point k = (0, 0, 1.5) has three levels within 1.48 eV. With it, the second pair of levels there lies 1.70 eV higher than the first, and the third 2.42 eV higher. The closest fit to one threefold level has a split-off energy of 1.55 eV. That doesn't count as a value, since levels so far apart may be unrelated, and fit by chance.", "Without the coupling, the valence edge isn't a threefold level that lies clear of the other bands, so it gets no split-off energy.", "Spins at the valence edge: the band's two branches lie 26 meV apart. The edge is a valley away from the k-points at which time reversal makes them meet, so it has no linear coefficient.", "Spins at the conduction edge: the band's two branches lie 65 meV apart. The edge lies 0.091 Å⁻¹ from the zone-boundary point k = (0, 0, 1.5), where time reversal makes them meet, and 16 meV lower than the band there. Near that point they part by 2αk, with a linear coefficient α of 0.37 eV Å across [0 0 1] and next to nothing along it. The spins mix Rashba's pattern with a radial one. Their component along any one axis makes up at most 50% of their squared length, with each direction of k weighted by its splitting squared. Rashba's pattern makes up 73% of the spins' squared length, with the same weights."]}, "run_times": {"this_property": ["r²SCAN single point, 2 runs (10 atoms): 9 s (50 k-points) and 21 s (196 k-points) on 4 vCPUs (Intel Xeon).", "r²SCAN single point with band energies, 3 runs (10 atoms, 50 k-points): from 11 s (bands at 15 k-points) to 19 s (bands at 41 k-points) on 4 vCPUs (Intel Xeon), summing to 42 s.", "r²SCAN+SOC single point with band energies (10 atoms, 50 k-points, with a search for the band edges over many further k-points): 42 s on 16 vCPUs (Intel Xeon).", "Together these used 16 vCPU-minutes."]}}